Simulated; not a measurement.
{"formula": "Ag2CO3", "space_group": "P2_1/m", "property": "phonon spectrum", "method": {"name": "harmonic phonons by finite displacements in r²SCAN", "program": "The DFT code for the forces and phonopy 4.13 for the interpolation, with our own scripts for the force constants and sums", "known_error": "In our tests of r²SCAN on insulators without moments, the highest optical frequency at Γ, without any longitudinal shift, was typically 1.3% from the measured one (91 crystals) and the entropy at 298 K 1.2% (62), with nine in ten within about 6 and 4%, but one soft polar mode was 30% too low."}, "notes": ["The force constants are from frozen waves at 10 distinct wavevectors, on a superlattice that is at least 9 Å across.", "The LO–TO splitting is from Born charges and ε∞ found by perturbation theory with r²SCAN.", "The sums over the modes are given whether or not the crystal survives to each temperature, and leave out anharmonicity and thermal expansion.", "An instability between the calculated wavevectors could be missed, as could a weak one to a uniform strain.", "The Debye temperature is that of a Debye spectrum with the same mean frequency, and can lie far from the usual one, which rests on the sound waves.", "The dispersion's lines are in the reciprocal axes of the conventional cell, and run from Γ up to the wave that doubles the primitive cell. A point with * is interpolated, which is least sure for the lowest branches, and can make a real mode imaginary. At ζ = 0 the longitudinal modes have their shift for that direction. On a superlattice under 10 Å across, a low mode with * can be off by half or more, as one was in our test of HfVGe.", "Wavevectors q are in the reciprocal axes of the conventional cell.", "The remaining notes are on the crystal's structure and ground state.", "r²SCAN puts Cu's and Ag's filled d levels too high, so such a compound's gap is typically 0.8 to 1.5 eV too narrow, and can close."], "caution": "Some of these results are doubtful; see the notes after them.", "structure": {"cell": {"a": 3.181, "b": 9.642, "c": 4.905, "beta": 93.65}, "sites": [["Ag", "4f", 0.2363, 0.0716, 0.2007], ["C", "2e", 0.7977, 0.25, 0.7146], ["O", "2e", -0.0256, 0.25, 0.9601], ["O", "4f", 0.2897, 0.6348, 0.4069]], "relaxed_in": "r²SCAN", "starting_structure": "a calculated one from the Alexandria database"}, "values": {"has_imaginary_modes": null, "highest_frequency_cm-1": 1514, "optical_frequencies_at_gamma_cm-1": [16, 50, 53, 62, 68, 75, 89, 108, 124, 124, 128, 132, 137, 146, 146, 206, 249, 276, 290, 292, 326, 715, 718, 728, 729, 787, 787, 1086, 1086, 1340, 1363, 1408, 1514], "frequencies_at_zone_boundary_cm-1": {"q = (0, 1/2, 0)": [14, 14, 36, 36, 58, 58, 66, 66, 84, 84, 117, 117, 125, 125, 137, 137, 149, 149, 199, 199, 308, 308, 321, 321, 720, 720, 725, 725, 787, 787, 1086, 1086, 1350, 1350, 1506, 1506], "q = (0, 1/2, 1/2)": [27, 27, 48, 48, 52, 52, 86, 86, 94, 94, 109, 109, 131, 131, 137, 137, 150, 150, 256, 256, 290, 290, 302, 302, 721, 721, 724, 724, 786, 786, 1085, 1085, 1386, 1386, 1445, 1445], "q = (0, 0, 1/2)": [29, 30, 48, 50, 53, 53, 68, 75, 78, 97, 129, 131, 135, 135, 138, 142, 142, 152, 249, 259, 263, 266, 317, 326, 716, 721, 725, 726, 786, 786, 1082, 1089, 1392, 1398, 1416, 1460], "q = (1/2, 0, 1/2)": [37, 43, 44, 48, 50, 84, 84, 84, 97, 125, 131, 137, 165, 166, 175, 188, 201, 212, 226, 249, 256, 277, 286, 318, 716, 717, 726, 729, 812, 812, 1084, 1085, 1342, 1355, 1391, 1403], "q = (1/2, 1/2, 1/2)": [43, 43, 49, 49, 74, 74, 84, 84, 112, 112, 138, 138, 165, 165, 184, 184, 201, 201, 212, 212, 284, 284, 304, 304, 720, 720, 724, 724, 812, 812, 1084, 1084, 1348, 1348, 1398, 1398], "q = (1/2, 0, 0)": [44, 50, 56, 62, 64, 74, 75, 77, 125, 126, 128, 142, 156, 166, 182, 187, 203, 215, 239, 240, 260, 271, 311, 326, 717, 718, 723, 727, 812, 812, 1080, 1087, 1331, 1344, 1391, 1395], "q = (1/2, 1/2, 0)": [46, 46, 59, 59, 75, 75, 93, 93, 109, 109, 133, 133, 160, 160, 172, 172, 218, 218, 243, 243, 279, 279, 308, 308, 721, 721, 722, 722, 812, 812, 1083, 1083, 1337, 1337, 1394, 1394]}, "dispersion_cm-1": {"(ζ, 0, 0)": {"ζ = 0": [0, 0, 0, 16, 50, 53, 62, 75, 89, 108, 124, 124, 127, 128, 132, 139, 146, 146, 206, 257, 276, 290, 292, 326, 715, 718, 728, 729, 787, 792, 1086, 1087, 1356, 1363, 1408, 1514], "ζ = 1/4*": [30, 41, 45, 49, 54, 70, 75, 90, 96, 123, 130, 131, 144, 148, 165, 166, 172, 182, 217, 255, 258, 275, 305, 326, 716, 718, 726, 728, 801, 803, 1082, 1087, 1343, 1354, 1395, 1448], "ζ = 1/2": [44, 50, 56, 62, 64, 74, 75, 77, 125, 126, 128, 142, 156, 166, 182, 187, 203, 215, 239, 240, 260, 271, 311, 326, 717, 718, 723, 727, 812, 812, 1080, 1087, 1331, 1344, 1391, 1395]}, "(0, ζ, 0)": {"ζ = 0": [0, 0, 0, 19, 53, 57, 62, 68, 75, 89, 108, 124, 124, 128, 132, 137, 146, 146, 206, 249, 281, 290, 326, 333, 715, 718, 728, 729, 787, 787, 1085, 1087, 1340, 1363, 1497, 1514], "ζ = 1/4*": [7, 18, 19, 42, 48, 57, 61, 68, 76, 97, 102, 124, 127, 128, 133, 136, 145, 149, 197, 228, 291, 304, 322, 330, 716, 719, 727, 727, 787, 787, 1086, 1086, 1343, 1359, 1500, 1512], "ζ = 1/2": [14, 14, 36, 36, 58, 58, 66, 66, 84, 84, 117, 117, 125, 125, 137, 137, 149, 149, 199, 199, 308, 308, 321, 321, 720, 720, 725, 725, 787, 787, 1086, 1086, 1350, 1350, 1506, 1506]}, "(0, 0, ζ)": {"ζ = 0": [0, 0, 0, 16, 50, 53, 62, 70, 75, 89, 124, 124, 126, 128, 132, 139, 146, 146, 206, 276, 290, 292, 294, 326, 715, 718, 728, 729, 787, 787, 1086, 1087, 1363, 1398, 1408, 1514], "ζ = 1/4*": [22, 23, 36, 47, 51, 60, 63, 75, 84, 91, 102, 130, 131, 136, 137, 140, 143, 160, 220, 260, 274, 287, 310, 325, 714, 721, 727, 728, 786, 787, 1084, 1088, 1377, 1399, 1411, 1488], "ζ = 1/2": [29, 30, 48, 50, 53, 53, 68, 75, 78, 97, 129, 131, 135, 135, 138, 142, 142, 152, 249, 259, 263, 266, 317, 326, 716, 721, 725, 726, 786, 786, 1082, 1089, 1392, 1398, 1416, 1460]}}, "density_of_states": {"bin_width_cm-1": 100, "percent_of_modes": [24, 25, 13, 5, 0, 0, 0, 14, 3, 0, 6, 0, 0, 7, 4, 0]}, "mean_frequency_cm-1": 438, "mean_frequency_by_element_cm-1": {"Ag": 96, "C": 966, "O": 490}, "debye_temperature_of_the_mean_frequency_K": 840, "widest_gap_cm-1": 380, "branch_groups": [{"branches": 24, "range_cm-1": [0, 333], "kinetic_energy_percent": {"Ag": 50, "O": 45}}, {"branches": 4, "range_cm-1": [713, 730], "kinetic_energy_percent": {"O": 93}}, {"branches": 2, "range_cm-1": [786, 813], "kinetic_energy_percent": {"C": 80, "O": 20}}, {"branches": 2, "range_cm-1": [1080, 1090], "kinetic_energy_percent": {"O": 99}}, {"branches": 4, "range_cm-1": [1331, 1514], "kinetic_energy_percent": {"C": 73, "O": 27}}], "zero_point_energy_meV_per_atom": 81.4, "vibrational_free_energy_meV_per_atom": {"50 K": 81, "100 K": 77, "200 K": 60, "298 K": 36, "600 K": -71, "1000 K": -265}, "vibrational_entropy_J_per_K_mol_atoms": {"50 K": 4.5, "100 K": 10.8, "200 K": 20.2, "298 K": 26.8, "600 K": 40.6, "1000 K": 52.1}, "isochoric_heat_capacity_J_per_K_mol_atoms": {"50 K": 6.6, "100 K": 11.5, "200 K": 15.4, "298 K": 17.7, "600 K": 21.6, "1000 K": 23.5}, "isochoric_specific_heat_at_298_K_J_per_g_K": 0.384, "mean_on_site_force_constant_N_per_m": {"Ag": 88, "C": 815, "O": 372}, "rms_displacement_along_one_axis_at_298_K_Å": null, "rms_displacement_along_one_axis_at_0_K_Å": null, "rms_displacement_by_axis_at_298_K_Å": null}, "measured": ["The measured heat capacity is 18.72 J/(K·mol of atoms), at 298 K, from a thermochemical table (quoted by the CRC Handbook of Chemistry and Physics, 2000).", "The measured standard entropy is 27.9 J/(K·mol of atoms), at 298 K, from a thermochemical table (quoted by the CRC Handbook of Chemistry and Physics, 2000).", "A measured heat capacity is at constant pressure, and so tends to lie above one at constant volume. It also includes any share of the spins and of the conduction electrons.", "A measured entropy includes any share of the spins and of the conduction electrons, and what expansion adds, which a value at a fixed volume leaves out.", "Measured: heat capacity 112.1 J/(mol K) (298 K).", "Measured: heat capacity 112.26 J/(mol K) (298 K).", "Measured: standard entropy 167.36 J/(mol K) (298 K).", "Measured: standard entropy 167.4 J/(mol K) (298 K).", "Measured: standard entropy 167 J/(mol K) (298.15 K, evaluated compilation)."], "ground_state": {"method": "r²SCAN", "program": "dft", "energy_above_hull_meV_per_atom": 0, "magnetic_order": "none"}, "notes_on_the_results": {"notes": ["The optical frequencies at Γ are without the shift of the longitudinal modes, which takes none above the highest.", "The zone's boundary is listed only where a wave doubles the cell. The softest mode there has 86% of its kinetic energy on Ag and 12% on O, and moves the atoms mostly along a. Ag moves furthest.", "A mode at Γ or on the zone's boundary is too soft, beside the calculation's noise, to be sure of its frequency or that it's real, so the displacements are unsettled and may be far off, and the sums at 50 to 200 K are less sure than the rest."]}, "run_times": {"this_property": ["r²SCAN single point, 128 runs: from 12 s (12 atoms, 512 k-points) to 5.6 min (48 atoms, 128 k-points) on 16 vCPUs, summing to 2.8 h.", "r²SCAN DFPT permittivity and Born charges with their ground state (12 atoms, 96 k-points, further k-points of its own for the field's response): 36 s on 16 vCPUs (AMD EPYC).", "phonopy, phonon spectrum and thermal properties from given force constants (12 atoms): 4 s on 4 vCPUs (AMD EPYC).", "phonopy, phonon density of states from given force constants (12 atoms): 3 s on 4 vCPUs (AMD EPYC).", "phonopy, phonon dispersion from given force constants (12 atoms): 2 s on 4 vCPUs (AMD EPYC).", "Together these used 45 vCPU-hours."]}}